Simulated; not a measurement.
{"formula": "Fe2CrSi", "space_group": "Fm-3m", "property": "surface energy and band edges", "of": {"face": "(1 1 0)", "termination": "Fe2CrSi, with Fe2CrSi at 1.96 Å beneath it as cut"}, "method": {"name": "r²SCAN on a slab", "program": "dft", "known_error": "Magnets with a gap are untested, and on ten faces of other crystals ionisation energies were on average 0.8 eV too low in r²SCAN and 0.4 eV off in HSE06, and up to 1.7 and 1.1 too low."}, "notes": ["The slab was started in the crystal's magnetic order, and no other was tried at the face.", "The band edges given are the crystal's own.", "The surface stress is rough: in our test on one face of a metal, it went from 0.8 to 1.9 N/m with the mesh and the thickness.", "The moments are sizes, for each element's outermost atoms, however deep those lie. Each is within a sphere whose radius is about 0.4 of its atom's shortest bond, so a change in that bond at the face changes the value by that alone.", "The cut breaks 18.3 Cr–Si (2.78 Å), 18.3 Fe–Cr (2.41 Å) and 18.3 Fe–Si (2.41 Å) bonds per nm², besides 18.3 Fe–Fe (2.78 Å) contacts, for the two new faces together.", "The slab's atoms weren't shaken in DFT, so any distortion that orders the orbitals at the face may have been missed. In our tests with a U on six faces whose ions have a choice of orbitals, shaking lowered two surface energies, by 12 and 23%.", "The slab is bare and stoichiometric. A learned potential (PET-OMat) chose its cut and starting positions, from which r²SCAN relaxed it, with its middle held. A reconstruction may have been missed.", "The remaining notes are on the crystal's structure and ground state.", "r²SCAN puts the magnetic metals Cr, Fe and Co too low in energy beside many of their compounds, so one that has been made can seem unstable, most of all where that element is among its competing phases.", "In an intermetallic compound, boride, carbide or silicide of a transition metal, the gap in r²SCAN can be too wide as well as too narrow.", "r²SCAN can choose the wrong magnetic order, or give one to a crystal that really has none."], "caution": "Some of these results are doubtful; see the notes after them.", "values": {"surface_energy_J_per_m2": 2.27, "ionisation_energy_eV": 4.89, "electron_affinity_eV": 4.54, "work_function_eV": 4.87, "gap_at_face_eV": 0.0, "tensile_surface_stress_averaged_over_directions_N_per_m": 0.8, "outer_atoms_move_out_from_slab_middle_A": {"Fe": 0.09, "Si": -0.05, "Cr": 0.05}, "moment_within_spheres_of_topmost_atoms_μB": {"Cr": 2.68}, "their_moment_within_spheres_in_the_crystal_μB": {"Cr": 2.0}}, "structure": {"cell": {"a": 5.558}, "sites": [["Fe", "8c", 0.25, 0.25, 0.25], ["Cr", "4a", 0, 0, 0], ["Si", "4b", 0.5, 0.5, 0.5]], "relaxed_in": "r²SCAN", "starting_structure": "a calculated one from the Materials Cloud three-dimensional crystals database, as copied in the data set Massive Atomic Diversity", "slab": {"atoms": 40, "thickness_A": 19.6, "surface_cell": {"a": 3.93, "b": 5.56, "gamma": 90.0}}}, "ground_state": {"method": "r²SCAN", "program": "dft", "energy_above_hull_meV_per_atom": 123, "magnetic_order": "antiferromagnetic"}, "notes_on_the_results": {"notes": ["Those differ slightly, which adds to the error of any difference between the runs, and can by itself fail a check.", "The slab has no gap. That may be because its faces have states of their own, but also because its d or f electrons have filled other orbitals than in the crystal, so all its values are doubtful.", "A calculation of the band edges in HSE06 failed, since the slab's spins changed in one of its runs."]}, "run_times": {"this_property": ["The learned potential PET-OMat, first guess at the structure, which DFT may not use (8 atoms): 7 s on 4 vCPUs (AMD EPYC).", "The learned potential PET-OMat, screening and relaxations of candidate slabs, 3 runs (at most 96 atoms): from 32 s (1 face) to 75 s (7 faces) on 16 vCPUs, summing to 2.6 min.", "r²SCAN relaxation in a fixed cell, 15 runs (spin-polarised, cell with vacuum): from 43 s (24 atoms, 100 k-points, 4 steps) to 25 min (96 atoms, 30 k-points, 8 steps) on 16 vCPUs (AMD EPYC), summing to 78 min.", "r²SCAN single point, 22 runs (spin-polarised): from 19 s (8 atoms, 2,352 k-points) to 19 min (96 atoms, 56 k-points, cell with vacuum) on 16 vCPUs, summing to 93 min.", "r²SCAN single point, 4 runs (spin-polarised): from 15 s (8 atoms, 448 k-points) to 71 s (24 atoms, 24 k-points, cell with vacuum) on 4 vCPUs (AMD EPYC), summing to 3.0 min.", "HSE06 single point with band energies (8 atoms, 72 k-points, bands at 5 k-points, spin-polarised): 15 s on 16 vCPUs (AMD EPYC).", "r²SCAN single point with band energies, 2 runs (8 atoms, bands at 1 k-point, spin-polarised): 7 s (72 k-points) and 10 s (216 k-points) on 4 vCPUs (AMD EPYC).", "HSE06 single point, 4 runs (spin-polarised, cell with vacuum): from 8.5 min (32 atoms, 18 k-points) to 19 min (24 atoms, 36 k-points) on 16 vCPUs (AMD EPYC), summing to 50 min.", "HSE06 single point (64 atoms, 12 k-points, spin-polarised, cell with vacuum): 16 min on 32 vCPUs (AMD EPYC).", "r²SCAN single point (32 atoms, 64 k-points, spin-polarised, cell with vacuum): 25 min on 16 vCPUs (AMD EPYC).", "Together these used 75 vCPU-hours.", "These runs were for 5 cuts of its faces together."]}}